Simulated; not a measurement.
{"formula": "Sc8Ge3PS4", "space_group": "R-3m", "property": "optical response and colour of a metal", "method": {"name": "r²SCAN", "program": "dft", "known_error": "In our tests on 21 metals, its reflectance near 633 nm missed the measured one by 4 percentage points in the median, but by 19 to 28 in copper, TiN and AuAl₂, and in an earlier test by 38 in VN."}, "notes": ["The spectrum is that of independent particles, without local fields or spin–orbit coupling. The free electrons' damping isn't calculated, but taken as 0.1 eV. The transitions between bands are smeared by 0.1 eV, and their lifetimes, which would smooth peaks and dips, are left out.", "A reflectance is a flat surface's at normal incidence, and the colour is that of its mirror reflection in daylight. They and ε are means over polarisations. The film is free-standing and has that mean ε, and the sunlight is AM1.5G. The sphere is far smaller than the wavelength, and a value for a range is a mean over photon energy.", "The lowest plasmon is taken as the first energy at which ε₁ rises through zero with an ε₂ under 2, or under 5 if that zero is sharp. The strongest peak of energy loss can lie far higher. Over 8 eV ε₁ often grazes zero, so the plasmon can be many eV wide, and another zero could have counted. Its energy hasn't been tested against measurement."], "values": {"unscreened_plasma_energy_of_free_electrons_eV": 3.1, "least_unscreened_plasma_energy_over_polarisations_eV": 3.05, "polarisation_of_plasmon_and_onset": "none, as they are those of the mean ε", "lowest_plasmon_eV": 17.93, "interband_onset_eV": null, "reflectance_percent": {"450 nm": 37, "550 nm": 42, "633 nm": 43, "650 nm": 43}, "permittivity_at_633_nm": {"ε1": 5.5, "ε2": 14}, "interband_ε2": {"0.5 eV": 8.9, "0.75 eV": 10, "1 eV": 9.5, "1.25 eV": 13, "1.5 eV": 14, "2 eV": 14, "3 eV": 9.5, "5 eV": 6.8}, "colour_CIELAB": {"L*": 71, "a*": 0, "b*": 5, "C*": 5}, "sunlight_absorbed_by_an_opaque_piece_percent": 58, "daylight_through_a_10_nm_film_percent": 34, "width_of_hyperbolic_range_eV": 0.0, "absorption_of_a_small_sphere_in_water_um2_per_um3": {"400 to 700 nm": 17, "700 to 1350 nm": 6.2}, "mean_interband_ε2_from_800_to_2500_nm": 11}, "structure": {"cell": {"a": 7.556, "c": 18.647}, "sites": [["Sc", "6c", 0, 0, 0.2501], ["Sc", "18h", 0.1659, 0.8341, 0.5816], ["Ge", "9d", 0.5, 0, 0.5], ["P", "3b", 0, 0, 0.5], ["S", "3a", 0, 0, 0], ["S", "9e", 0.5, 0, 0]], "relaxed_in": "r²SCAN", "starting_structure": "a calculated one from the Alexandria database"}, "ground_state": {"method": "r²SCAN", "program": "dft", "energy_above_hull_meV_per_atom": 13, "magnetic_order": "none"}, "notes_on_the_results": {"notes": ["The free electrons' plasma energy is 3.10 eV (3.1 across c and 3.0 along c). The mean ε₁ first rises through zero at 0.78 eV, but with an ε₂ of 12 that is too damped to count as a plasmon. The lowest zero that is sharp, or has little loss, is the plasmon at 17.93 eV.", "Up to 8 eV, the mean ε₂ of the transitions between bands has a local peak of 14 at 1.6 eV. It is already over 1 at 0.3 eV, the lowest energy that is looked at, so no onset is given. A clear window, in which it stays under 1 just above the plasmon, is looked for only where the plasmon lies under 5 eV.", "At 633 nm, depending on the polarisation, it reflects 42% across c and 45% along c, a contrast of 2 points by the unrounded values.", "The absorption of a small sphere of it in water has no strong, clear peak between 0.5 and 5 eV, but rises to 48 μm² per μm³ by 5 eV. The sphere's plasmon needs ε₁ near −3.5 and a small ε₂.", "From 6.17 eV to 6.63 eV, ε₁ is negative for one polarisation and positive for another, and that is the widest of several such stretches. But to count as hyperbolic it has to be larger in size than ε₂ in both, and no such range is 0.05 eV wide. Within that stretch it comes nearest at 6.35 eV, where ε is −0.98 + 7.3i across c and 0.86 + 6.7i along c."]}, "run_times": {"this_property": ["r²SCAN single point with independent-particle optics (16 atoms, 6×6×6 k-mesh, 211 bands, k·p interpolation between the k-points): 2.3 min on 4 vCPUs (AMD EPYC)."]}}